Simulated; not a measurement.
{"formula": "Fe5Ge2", "space_group": "C2/m", "property": "plasma frequency and Fermi velocity", "method": {"name": "r²SCAN", "program": "The DFT code and BoltzTraP2 26.3.1", "known_error": "In our tests on 28 metals, its plasma frequencies missed the measured ones by 13% in the median and were mostly too high, most of all in the magnets Fe and FeSn, at 1.7 and 2.6 times the measured."}, "notes": ["BoltzTraP2 interpolated the bands from 1643 irreducible k-points. The sums over the Fermi surface are at 300 K, without spin–orbit coupling. The plasma frequency is Drude's, unscreened. All electrons are taken to have one mean free path λ, which isn't calculated. Correlations that make electrons heavier are left out.", "These are the figures of the magnetic order that is given, and can change much with that order.", "The remaining notes are on the crystal's structure and ground state.", "r²SCAN puts the magnetic metals Cr, Fe and Co too low in energy beside many of their compounds, so one that has been made can seem unstable, most of all where that element is among its competing phases.", "r²SCAN can give a metal moments that are too large, or that the real one lacks, and can choose the wrong order."], "structure": {"cell": {"a": 8.441, "b": 3.205, "c": 6.479, "beta": 93.85}, "sites": [["Fe", "2a", 0, 0, 0], ["Fe", "4i", 0.1408, 0, 0.428], ["Fe", "4i", 0.2955, 0, 0.86], ["Ge", "4i", 0.4175, 0, 0.2769]], "relaxed_in": "r²SCAN", "starting_structure": "a calculated one from the Alexandria database"}, "values": {"plasma_frequency_eV": 5.08, "rms_fermi_velocity_1e5_m_per_s": 4.8, "resistivity_times_mean_free_path_1e-16_ohm_m2": 11.5, "lowest_plasma_frequency_eV": 4.71, "highest_plasma_frequency_eV": 5.4, "resistivity_times_mean_free_path_along_best_axis_1e-16_ohm_m2": 9.83, "resistivity_times_mean_free_path_along_worst_axis_1e-16_ohm_m2": 13.8, "spin_polarisation_of_current_percent": 58}, "ground_state": {"method": "r²SCAN", "program": "dft", "energy_above_hull_meV_per_atom": 59, "magnetic_order": "ferromagnetic"}, "notes_on_the_results": {"notes": ["The plasma frequency is 5.40 eV at 13° from the normal to the bc plane, 5.10 at 13° from c and 4.71 along b, with a root mean square of 5.08.", "The resistivity times λ is 9.83 × 10⁻¹⁶ Ω m² along a, 11.4 normal to the ab plane and 13.8 along b, with a harmonic mean of 11.5.", "The mean plasma frequency is 4.52 eV for the majority spin and 2.31 eV for the minority spin, which add in squares. In these sums the two spins have 0.16 and 0.37 states per eV and atom, with root-mean-square velocities of 7.84 and 2.61 × 10⁵ m/s. With one relaxation time, the current's spin polarisation is 58%, in favour of the majority spin."]}, "run_times": {"this_property": ["r²SCAN single point with band energies, 8 runs (7 atoms, 1,024 k-points, spin-polarised): from 18 s (bands at 216 k-points) to 26 s (bands at 547 k-points) on 16 vCPUs (AMD EPYC), summing to 2.8 min.", "BoltzTraP2, band interpolation and Boltzmann transport, 3 runs (7 atoms, 11 bands): from 22 s (216 irreducible k-points) to 34 s (1,643 irreducible k-points) on 4 vCPUs (AMD EPYC), summing to 81 s.", "Together these used 51 vCPU-minutes."]}}